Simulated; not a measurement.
{"formula": "NaZnScCl6", "space_group": "P-31c", "property": "refractive index and optical absorption", "method": {"name": "r²SCAN+rVV10 by independent particles, moved to HSE06's gap, without excitons, local fields, phonons or spin–orbit coupling", "program": "dft", "known_error": "In our tests on 54 crystals with direct gaps over 1.2 eV, it missed the refractive index measured below the gap by 3% on average, while Abbe numbers were about a quarter too high, and absorption near the edge was often only half the measured."}, "notes": ["The onsets rest on HSE06's gap, which is too narrow in such halides, and leave out excitons, which lower a real edge and so take back part of that error. In our tests on five, that gap lay from 1.5 eV under the measured edge of absorption to 0.3 above it.", "The remaining notes are on the crystal's structure and ground state.", "The gap of a halide in r²SCAN+rVV10 is typically 25 to 35% too narrow, by our tests."], "structure": {"cell": {"a": 6.33, "c": 12.062}, "sites": [["Na", "2b", 0, 0, 0], ["Zn", "2c", "1/3", "2/3", 0.25], ["Sc", "2d", "2/3", "1/3", 0.25], ["Cl", "12i", 0.0039, 0.3609, 0.1335]], "relaxed_in": "r²SCAN+rVV10", "starting_structure": "a calculated one from the Alexandria database"}, "values": {"refractive_index_at_long_wavelengths": 1.79, "electronic_permittivity": 3.21, "refractive_index_at_589_nm": 1.82, "refractive_index_at_589_nm_by_polarisation": {"across c": 1.83, "along c": 1.8}, "birefringence_at_long_wavelengths": 0.029, "birefringence_at_589_nm": 0.033, "abbe_number": 34, "onset_of_direct_absorption_at_1_per_μm_eV": 5.36, "onset_above_band_gap_eV": 0.03, "onset_of_direct_absorption_at_10_per_μm_eV": 5.45, "direct_absorption_at_589_nm_per_μm": 0, "efficiency_of_an_ideal_solar_cell_0.5_μm_thick_by_direct_absorption_percent": 0.0}, "ground_state": {"method": "r²SCAN+rVV10", "program": "dft", "energy_above_hull_meV_per_atom": 9, "magnetic_order": "none"}, "notes_on_the_results": {"notes": ["Every transition is moved up by 1.13 eV, which makes the least direct gap 5.33 eV, as in HSE06. That is also its band gap.", "The transition across r²SCAN+rVV10's least direct gap, at Γ, is forbidden or nearly so: its Kane energy 2|p|²/m is under 0.01 eV. The first transition at that point whose mean Kane energy is 1 eV or more lies 0.26 eV higher.", "The polarisations' onsets lie close together: their spread, from where one reaches 1 per μm to where all do, is 0.07 eV.", "Up to 12 eV, the mean ε₂, smoothed by 0.1 eV, has peaks of 3.1 at 5.8 eV, 3.9 at 8.2 eV and 4.2 at 10.1 eV."]}, "run_times": {"this_property": ["HSE06 single point with band energies (18 atoms, 18 k-points, bands at 7 k-points): 33 s on 16 vCPUs (Intel Xeon).", "r²SCAN+rVV10 single point with independent-particle optics (18 atoms, 48 k-points, 162 bands, k·p interpolation between the k-points): 1.9 min on 4 vCPUs (Intel Xeon).", "r²SCAN+rVV10 single point with independent-particle optics (18 atoms, 48 k-points, 1 k-point for the optics, 50 empty bands): 58 s on 4 vCPUs (Intel Xeon).", "Together these used 20 vCPU-minutes."]}}